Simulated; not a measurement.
{"formula": "Zr2TiGa", "space_group": "P4/mmm", "property": "Bader charges", "method": {"name": "r²SCAN, with Bader's analysis of the density", "program": "our DFT code", "known_error": "In our tests on over 100 crystals, our DFT code's and VASP's mean charges of an element differed by 0.01 e in the median, and by about 0.3 e at most, in perchlorates, where our DFT code's match a calculation with all the electrons."}, "notes": ["A Bader charge is not an oxidation state: in a salt it's usually smaller, and in an alloy it also counts how the atoms share the space.", "Our own script averages the atoms' charges, and gives any maximum of the density on a bond between two like atoms of a non-metal or metalloid to those atoms.", "Electrons between the atoms, as in an electride, count as an atom's unless the density has a maximum there."], "caution": "The crystal's structure or ground state is in some doubt; see the notes after the results.", "structure": {"cell": {"a": 4.5, "c": 3.863}, "sites": [["Zr", "2e", 0, 0.5, 0.5], ["Ti", "1a", 0, 0, 0], ["Ga", "1c", 0.5, 0.5, 0]], "relaxed_in": "r²SCAN", "starting_structure": "a calculated one from the Alexandria database"}, "values": {"mean_charges_e": {"Zr": 0.6, "Ti": 0.4, "Ga": -1.6}, "mean_basin_volumes_Å3": {"Zr": 19.0, "Ti": 15.8, "Ga": 24.4}}, "ground_state": {"method": "r²SCAN", "program": "our DFT code", "energy_above_hull_meV_per_atom": 66, "magnetic_order": "antiferromagnetic"}, "notes_on_the_results": {"notes": ["The remaining notes are on the crystal's structure and ground state.", "Only some starts reach its moments, and DFT often gives such a metal moments that the real one lacks, so this one's may not be real."]}, "run_times": {"this_property": ["Our DFT code, r²SCAN single point with Bader charges (8 atoms, 576 k-points, spin-polarised): 55 s on 4 vCPUs (AMD EPYC)."]}}